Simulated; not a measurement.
{"material": "amorphous In₅₀Hf₂₇Si₁₇Ge₆ oxide", "nominal_atomic_percent": {"Ge": 2.18, "Hf": 9.82, "In": 18.18, "O": 63.64, "Si": 6.18}, "how_its_cells_were_made": "The learned potential PET-MAD-S 1.6 cooled 6 melts of about 99 atoms (starting temperature 3900 to 4500 K) at 86 to 99 K/ps, with its pressure corrected to DFT's, to 45% of their starting temperature, and then to 300 K in a few ps. VASP, in r²SCAN+rVV10 without spin, then relaxed each glass's atoms and volume at 0 K. Springs kept the hot anions from pairing. So fast a quench leaves more disorder than a real glass has, and the composition may really crystallise or unmix.", "cell": "Number 2 of 6. One cell's values scatter about the glass's.", "atoms_in_the_cell": {"Ge": 2, "Hf": 10, "In": 18, "O": 63, "Si": 6}, "structure": {"method": "A learned potential's quench, last relaxed in r²SCAN+rVV10 by our DFT code.", "cubic_cell_side_angstrom": 10.84, "positions_angstrom": {"Ge": [[2.44, 1.83, 10.03], [4.43, 3.51, 8.52]], "Hf": [[6.59, 4.16, 0.31], [1.96, 7.79, 0.64], [9.26, 6.85, 1.05], [4.13, 7.22, 9.01], [9.53, 3.23, 1.33], [2.15, 10.74, 3.68], [4.89, 10.31, 0.26], [0.97, 5.53, 3.39], [9.25, 1.11, 3.77], [9.49, 6.87, 5.73]], "In": [[5.53, 7.44, 1.65], [0.47, 10.81, 0.8], [7.44, 1.82, 6.51], [9.45, 3.96, 8.6], [7.72, 0.88, 9.93], [10.46, 0.95, 8.28], [7.92, 9.38, 6.11], [6.08, 5.21, 6.72], [4.26, 1.7, 5.79], [10.22, 8.7, 9.1], [3.77, 2.33, 1.99], [1.38, 4.87, 0.18], [2.71, 7.34, 5.74], [7.03, 4.43, 3.62], [2.34, 10.07, 7.01], [5.79, 10.82, 3.45], [1.16, 2.79, 5.98], [10.73, 8.74, 3.51]], "O": [[0.77, 1.35, 10.04], [9.98, 1.32, 1.75], [5.98, 6.6, 3.47], [7.11, 10.11, 0.4], [7.92, 2.67, 0.12], [5.7, 0.73, 9.47], [3.98, 8.18, 0.19], [5.72, 3.97, 2.03], [0.11, 10.81, 3.9], [0.42, 10.02, 7.63], [2.08, 0.97, 5.67], [7.62, 7.99, 1.78], [0.59, 7.16, 5.03], [2.16, 6.16, 1.82], [4.99, 9.38, 2.15], [6.21, 9.04, 4.83], [6.88, 10.53, 7.51], [8.32, 5.09, 1.29], [0.13, 6.81, 10.81], [2.99, 2.49, 8.47], [5.55, 2.94, 7.27], [0.37, 4.42, 5.0], [5.14, 3.43, 10.08], [1.65, 9.08, 2.31], [1.0, 9.2, 10.37], [9.63, 5.06, 6.82], [5.24, 4.41, 4.83], [0.26, 2.84, 7.79], [9.24, 8.07, 7.33], [2.97, 3.67, 3.29], [6.15, 1.37, 4.97], [2.6, 9.26, 5.05], [9.83, 2.51, 5.23], [2.66, 3.17, 0.31], [4.35, 5.22, 8.07], [4.25, 0.09, 7.22], [0.29, 4.19, 2.07], [3.9, 0.91, 3.82], [8.38, 2.86, 3.03], [2.8, 5.76, 4.49], [6.1, 6.27, 10.76], [2.03, 0.91, 1.96], [7.73, 3.82, 5.78], [7.29, 6.75, 5.74], [8.45, 7.41, 9.98], [6.21, 6.99, 8.28], [2.63, 6.31, 9.99], [8.51, 2.05, 8.28], [7.61, 4.96, 9.17], [9.41, 10.57, 9.65], [9.67, 9.27, 1.42], [9.01, 5.29, 4.28], [3.15, 3.53, 5.9], [4.8, 6.99, 5.86], [3.24, 0.33, 10.4], [10.47, 6.86, 2.62], [5.01, 9.2, 9.09], [2.86, 8.04, 7.7], [10.4, 4.0, 10.4], [7.87, 10.59, 2.87], [5.27, 1.04, 1.47], [9.0, 8.42, 4.57], [8.67, 0.35, 5.57]], "Si": [[8.06, 9.56, 1.6], [5.45, 10.51, 8.24], [9.46, 4.12, 5.38], [3.64, 4.37, 4.57], [6.02, 7.43, 4.89], [7.19, 6.53, 9.47]]}}, "density": {"method": "The volume that VASP's r²SCAN+rVV10 gave after the learned potential's quench.", "known_error": "It was 4% from the measured density (root mean square) in 45 oxide glasses and dense films.", "g_per_cm3": 6.74}, "thermal_conductivity": {"method": "Calculated by the harmonic theory of Allen and Feldman, in r²SCAN+rVV10 without spin, by our plane-wave PAW DFT code. That relaxed the cell's atoms again at its volume, to 0.003 eV/Å, and found its force constants by perturbation theory, at 500 eV and Γ. They were interpolated to 4×4×4 wavevectors, with the long-ranged forces of the Born charges. A mode's diffusivity sums its couplings to the others by the heat flux, and we gave that sum's delta function a Gaussian's standard deviation of 1.1 meV, which is four spacings of the lower half of the modes. The modes have Bose–Einstein statistics, and the structure is frozen at every temperature. Anharmonicity, the long free paths of sound waves, any electrons' heat and a film's interfaces are left out.", "known_error": "It usually reads low, and it failed its check on films. For about 55 bulk oxide glasses at room temperature, it gave a median 0.8 of the measured value, and 0.65 to 1.1 for eight in ten. About a quarter of those were measured as diffusivities, which we multiplied by our own heat capacities. For 19 oxide and nitride films the median was 0.8 too, but that range was 0.5 to 1.6, and it predicted the changes between one laboratory's films no better than assuming none. In–Zn and In–Ga–Zn oxides read 0.45 to 0.75, and no oxide of Hf or Zr could be checked. Other temperatures are nearly unchecked, and the cold values can be much lower still, as Si₃N₄'s was at 100 K.", "at_300_k_w_per_m_k": 0.705, "along_x_y_and_z_at_300_k_w_per_m_k": [0.666, 0.736, 0.714], "by_temperature_w_per_m_k": {"100 K": 0.386, "150 K": 0.512, "200 K": 0.6, "250 K": 0.662, "300 K": 0.705, "400 K": 0.759, "500 K": 0.789, "600 K": 0.807}}, "dielectric_response": {"method": "Perturbation theory in r²SCAN+rVV10 by our DFT code, on a shifted 2×2×2 mesh, with the ions' part from the harmonic modes at Γ. One soft mode can dominate that part in a cell.", "known_error": "These weren't themselves checked against measurements. In 356 oxide cells both constants were a median 2% above those of a method in VASP, whose static constant erred by about 25% against measured oxides. That one was 1.6 to 1.8 times too high for five of nine films with much La or Zr, and only 0.4 to 0.6 of the four highest measured constants, those of Nb₂O₅, SrTa₂O₆, LaLuO₃ and a bismuth borate.", "electronic_dielectric_constant": 3.87, "static_dielectric_constant": 14.3, "mean_born_charges_e": {"Ge": 3.54, "Hf": 4.85, "In": 3.34, "O": -2.15, "Si": 3.27}}, "run_times": ["r²SCAN+rVV10 relaxation, perturbation theory with a field and Allen–Feldman sums in our DFT code (99 atoms): 677 s on 16 vCPUs (AMD EPYC)."]}